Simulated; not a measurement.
{"formula": "KErTe2", "space_group": "R-3m", "property": "surface energy and band edges", "of": {"face": "(1 0 -1 4)", "termination": "Te, with KEr at 0.18 Å beneath it as cut"}, "method": {"name": "r²SCAN+rVV10 on a slab, with HSE06 for the band edges that are marked so", "program": "our DFT code", "known_error": "In our tests on ten faces, ionisation energies were on average 0.4 eV off in HSE06 and 0.8 in r²SCAN, and up to 1.1 and 1.7 too low (MgO), and seven faces' affinities 0.3 and 0.4 eV off on average, and up to 0.9 and 1.2; the surface energy is untested."}, "notes": ["The cut breaks 4.7 Er–Te (3.06 Å) and 4.7 K–Te (3.47 Å) bonds per nm², for the two new faces together.", "The band edges leave out the 4f levels of Er, which may really lie in the gap and set the ionisation energy or the affinity.", "The slab is bare and stoichiometric. A learned potential (PET-OMat) chose its cut and starting positions, from which r²SCAN+rVV10 relaxed it, with its middle held. A reconstruction may have been missed.", "The remaining notes are on the crystal's structure and ground state.", "Er is calculated as trivalent, with its 4f electrons held in the core, so their moment and levels are left out. Its PAW file is pslibrary's, regenerated with an added f projector that was set by agreement with VASP.", "The gap in r²SCAN+rVV10 is typically 20 to 30% too narrow, by our tests.", "With spin–orbit coupling a gap in r²SCAN+rVV10 is usually too narrow, so it needn't be nearer the real one than the gap without.", "The ground state's values with spin–orbit coupling are our DFT code's without it, plus the changes that VASP finds in r²SCAN, since our DFT code can't add it with our PAW files that hold 4f electrons in the core."], "caution": "The crystal's structure or ground state is in some doubt; see the notes after the results.", "structure": {"cell": {"a": 4.42, "c": 24.286}, "sites": [["K", "3a", 0, 0, 0], ["Er", "3b", 0, 0, 0.5], ["Te", "6c", 0, 0, 0.2365]], "relaxed_in": "r²SCAN+rVV10", "starting_structure": "a measured one from the Crystallography Open Database", "slab": {"atoms": 28, "thickness_A": 22.7, "surface_cell": {"a": 4.42, "b": 9.57, "gamma": 90.0}}}, "values": {"surface_energy_J_per_m2": 0.41, "ionisation_energy_eV": 4.68, "electron_affinity_eV": 3.1, "ionisation_energy_hse06_eV": 4.85, "electron_affinity_hse06_eV": 2.91, "gap_at_face_eV": 1.58, "tensile_surface_stress_averaged_over_directions_N_per_m": 0.4, "outer_atoms_move_out_from_slab_middle_A": {"Te": 0.07}}, "ground_state": {"method": "r²SCAN+rVV10", "program": "our DFT code", "energy_above_hull_meV_per_atom": 0, "magnetic_order_without_4f_moments": "none"}, "notes_on_the_results": {"notes": ["The values leave out spin–orbit coupling, which takes the crystal's gap from 1.58 to 1.27 eV, and can move both band edges.", "The remaining notes are on the crystal's structure and ground state.", "The ground state's band edges weren't searched for again with spin–orbit coupling, so its gap with that may be too wide."]}, "run_times": {"this_property": ["The learned potential PET-OMat, first guess at the structure, which DFT may not use (4 atoms): 9 s on 4 vCPUs (AMD EPYC).", "The learned potential PET-OMat, screening and relaxations of candidate slabs, 3 runs (at most 128 atoms): from 21 s (1 face) to 1.9 min (13 faces) on 16 vCPUs (AMD EPYC), summing to 2.9 min.", "Our DFT code, r²SCAN+rVV10 relaxation in a fixed cell, 2 runs (cell with vacuum): 25 s (16 atoms, 12 k-points, 5 steps) and 48 s (20 atoms, 8 k-points, 4 steps) on 4 vCPUs.", "Our DFT code, r²SCAN+rVV10 relaxation in a fixed cell, 4 runs (cell with vacuum): from 20 s (24 atoms, 12 k-points, 4 steps) to 96 s (48 atoms, 4 k-points, 5 steps) on 16 vCPUs, summing to 2.7 min.", "Our DFT code, r²SCAN+rVV10 single point, 8 runs: from 8 s (8 atoms, 45 k-points) to 44 s (16 atoms, 15 k-points, cell with vacuum) on 4 vCPUs, summing to 3.6 min.", "Our DFT code, r²SCAN+rVV10 single point, 4 runs (cell with vacuum): from 8 s (24 atoms, 15 k-points) to 31 s (48 atoms, 9 k-points) on 16 vCPUs, summing to 81 s.", "Our DFT code, r²SCAN+rVV10 single point with band energies, 3 runs (cell with vacuum): from 26 s (24 atoms, 15 k-points, bands at 26 k-points) to 51 s (48 atoms, 9 k-points, bands at 20 k-points) on 16 vCPUs (AMD EPYC), summing to 1.9 min.", "Our DFT code, r²SCAN+rVV10 single point with band energies, 2 runs (4 atoms, bands at 1 k-point): 6 s (50 k-points) and 7 s (75 k-points) on 4 vCPUs (Intel Xeon).", "Our DFT code, HSE06 single point with band energies (4 atoms, 75 k-points, bands at 1 k-point): 25 s on 16 vCPUs (Intel Xeon).", "Our DFT code, HSE06 single point, 3 runs (cell with vacuum): from 7.2 min (16 atoms, 6 k-points) to 1.9 h (32 atoms, 4 k-points) on 16 vCPUs (Intel Xeon), summing to 2.1 h.", "Together these used 37 vCPU-hours.", "These runs were for 3 cuts of its faces together."]}}